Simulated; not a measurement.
{"formula": "Ba4Ge3S9Cl2", "space_group": "P6_3", "property": "relaxed structure and ground state", "method": {"name": "optB88-vdW", "program": "VASP 6.6.1", "in_general": "The crystal is relaxed with density functional theory in VASP, a plane-wave PAW code, using optB88-vdW, a nonlocal van der Waals functional, with spin. DFT starts from a learned potential's guess (PET-MAD or PET-OMat) where that lies near the starting structure, and from the starting structure too where the guess goes far. A few collinear magnetic orders are tried wherever a moment survives, and the relaxation keeps the starting symmetry unless such an order lowers it. All this is at 0 K, for perfectly ordered crystals, without zero-point energy, spin–orbit coupling or a Hubbard U. VASP gives the energies, forces and stresses, and our own optimiser moves the atoms and the cell, with the stress corrected for the finite cutoff."}, "values": {"volume_Å3_per_atom": 28.11, "density_g_per_cm3": 3.7, "formation_energy_eV_per_atom": -1.53, "band_gap_eV": 2.35, "least_direct_gap_eV": 2.39, "magnetic_order": "none"}, "structure": {"cell": {"a": 9.835, "c": 12.079}, "sites": [["Ba", "2b", "1/3", "2/3", 0], ["Ba", "6c", 0.0755, 0.3292, 0.6835], ["Ge", "6c", 0.1137, 0.4449, 0.3523], ["S", "6c", 0.0732, 0.7565, 0.9399], ["S", "6c", 0.0838, 0.4235, 0.1717], ["S", "6c", 0.1128, 0.6642, 0.4169], ["Cl", "2a", 0, 0, 0.2171], ["Cl", "2b", "1/3", "2/3", 0.74]], "relaxed_in": "optB88-vdW", "starting_structure": "a measured one from the Crystallography Open Database", "before_relaxation": {"space_group": "P6_3", "cell": {"a": 9.82, "c": 12.054}, "sites": [["Ba", "2b", "1/3", "2/3", 0], ["Ba", "6c", 0.0785, 0.329, 0.6831], ["Ge", "6c", 0.1159, 0.4481, 0.3511], ["S", "6c", 0.0699, 0.7499, 0.9385], ["S", "6c", 0.0866, 0.4256, 0.173], ["S", "6c", 0.1166, 0.6652, 0.4149], ["Cl", "2a", 0, 0, 0.2071], ["Cl", "2b", "1/3", "2/3", 0.7396]]}}, "measured": ["Measured at an unlisted temperature: a = 9.820 Å and c = 12.054 Å (Liu et al., Dalton Transactions, 2017; COD 7041862). The relaxed volume is 0.5% larger. In the measured cell, the relaxed fractional coordinates put every atom within 0.11 Å of its measured place."], "notes_on_the_results": {"notes": ["Relaxed Ba₄Ge₃S₉Cl₂: space group P6_3, 36 atoms in the primitive cell, 28.11 Å³ per atom, 3.70 g/cm³", "Neighbours: Ba1 has 1 Cl at 3.14 Å and 6 S (3 at 3.18 and 3 at 3.19 Å) [3 more S at 4.07 Å]. Ba2 has 2 Cl at 2.97 and 3.08 Å and 7 S at 3.20 to 3.91 Å [1 more S at 4.49 Å]. Ge has 4 S (1 at 2.19, 1 at 2.20 and 2 at 2.30 Å) [GeS₄ tetrahedron, angles 102 to 115°]. S1 has 1 Ge at 2.19 Å and 3 Ba (1 at 3.18, 1 at 3.20 and 1 at 3.54 Å). S2 has 1 Ge at 2.20 Å and 4 Ba at 3.19 to 3.56 Å. S3 has 2 Ge at 2.30 Å (110° apart) and 2 Ba at 3.39 and 3.91 Å. Cl1 has 3 Ba at 2.97 Å. Cl2 has 4 Ba (3 at 3.08 and 1 at 3.14 Å). The shortest Ge–Ge distance is 3.76 Å.", "Formation energy: −1.530 eV per atom, from bcc Ba (space group Im-3m), Ge (space group Fd-3m), orthorhombic S₈ (space group Fddd) and Cl₂ molecules.", "Magnetism: no moments survive from a start with parallel spins.", "Band gap (optB88-vdW): 2.35 eV, indirect, from M to Γ. The least direct gap is 2.39 eV, at Γ."]}, "run_times": {"this_calculation": ["The learned potential PET-MAD, first guess at the structure, which DFT may not use (36 atoms): 14 s on 4 vCPUs (AMD EPYC).", "VASP, optB88-vdW single point, 2 runs (36 atoms): 3.1 min (2×2×2 k-mesh, spin-polarised, light settings) and 6.7 min (3×3×3 k-mesh) on 32 vCPUs (AMD EPYC).", "The learned potential PET-OMat, finite-difference Hessian to precondition DFT's relaxation (36 atoms): 11 s on 4 vCPUs (AMD EPYC).", "VASP, optB88-vdW relaxation (36 atoms, 2×2×2 k-mesh, 4 steps): 16 min on 32 vCPUs (AMD EPYC).", "VASP, optB88-vdW single point with band energies (36 atoms, 18 k-points, bands at 63 k-points): 20 min on 32 vCPUs (AMD EPYC).", "Together these used 24 vCPU-hours."]}}